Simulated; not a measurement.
{"subject": "A step of wet etching: the Si–Ge bond of Si(GeH₃)₃–GeH₃, attacked in water by NH₂O⁻, with 3 further water molecules", "context": "The cluster is a free molecule that stands for one site of SiGe, with no lattice to hold it. The etchant is met in alkalis with hydroxylamine. Clusters and etchants are crossed systematically, so this needn't be a workable etch, and one step's rate isn't a film's etch rate.", "cluster_smiles": "[GeH3][Si:1]([GeH3])([GeH3])[GeH3:2]", "etchant_smiles": "[O-:3]N", "numbered_atoms": "1 is the centre, 2 leaves it, and 3 or an atom like it attacks. Protons on N, O, S and halogens are free to move, so the names are of the starting forms.", "total_charge": -1, "method": {"search": "A learned potential (OrbMol-v2), with a correction for the solvent that we fitted to DFT, searched at random for the complexes, intermediates and saddles, with protons passing directly or by way of the other molecules. It kept only paths on which the named etchant breaks the named bond, though a water may bind the centre too, and which leave the cluster's other bonds whole. So an attack by another of the molecules, on another bond or on a capping group may be faster. Most of that search ran on a quicker network that we taught to copy the potential, which then refined the lowest. All structures are closed shells, so no path by way of radicals, or of the solid's own electrons and holes, was searched.", "structures_and_vibrations": "B3LYP-D4 in PySCF, in a C-PCM continuum of water with SMD's radii (but at least 2 Å for metals), then converged the lowest candidates, followed each saddle downhill to both its ends by relaxations in short steps, and gave the vibrations, by differences of its forces. Its basis is def2-SVP on H to F, and def2-TZVP on heavier atoms without the main groups' f functions, with diffuse functions on N, chalcogens and halogens. Every structure, vibration and energy here is from DFT or beyond. ", "energies": "Final energies are single points by PySCF, in the def2-TZVPD basis with density fitting, in SMD's continuum of water at 25 °C, with SMD18's radii for Br and I and at least 2 Å for each metal. Elements past Kr have def2's scalar-relativistic core potentials, and there is no other relativity, no spin–orbit coupling and no counterpoise correction. The second continuum is C-PCM, with 1.2 times the van der Waals radii (1.32 Å for H, and at least 2.4 Å for metals) and no surface tensions. The values in a vacuum are on the same structures. There most ions with two or more negative charges don't bind their last electrons, which only the basis holds in. CCSD(T) is a composite estimate of its basis limit in a vacuum, with ωB97M-V's solvation energy added: Hartree–Fock in quadruple zeta, MP2's correlation extrapolated from triple and quadruple zeta (both by PySCF), and Psi4's DLPNO-CCSD(T) less its local MP2 in triple zeta, with its normal cut-offs, but for a tight one on pairs and looser ones on triples. The bases are jun-cc-pV(n+d)Z for H, B to F and Al to Cl, cc-pwCVnZ for the d block, and aug-cc-pwCVnZ less its highest diffuse shell for the heavier p block, with core potentials from Cu on. The d block's outer cores and the heavier p block's d shells are correlated, and other cores are frozen. On 14 small reactions of ours, the local approximation was 0.014 eV (0.6% of their mean size) from canonical CCSD(T) on average, and at most 0.04 eV (3%), and bound every complex a little too weakly.", "charges_and_bond_orders": "Charges, Wiberg's bond orders (both in intrinsic atomic orbitals) and frontier levels are ωB97M-V's in SMD. Atoms are numbered by their lines in that point's own structure, and angles are in degrees.", "free_energies": "A free energy adds to each method's energy the zero-point and thermal terms of a rigid rotor and harmonic oscillator, with Grimme's free-rotor entropy for soft modes, at 1 mol/L. Each state is the lowest arrangement that was found for it, with no symmetry number or entropy of conformers, so values are for one bond. Changes of conformer and of hydrogen bonds, the moves of protons away from an intermediate's centre or within the reactants' and products' complexes, and a metal's uptake of water are all taken to be fast.", "barriers_and_rates": "The barrier is the largest rise in free energy along the path, from the separate reactants, their complex, or any intermediate that is reached before that rise's top. B3LYP-D4, with estimated thermal terms, judges which minima off the path are so reached. But where such a minimum seemed deep enough to raise the barrier, and its way in lay within about 30 kJ/mol of that top, ωB97M-V at 25 °C settles it for all methods. Every method's barrier is along the path that is lowest by ωB97M-V, which needn't be its own lowest. Rates are Eyring's, with no tunnelling or recrossing. The continuum is that of pure water at 25 °C at every temperature, which is a rough stand-in for a hot or concentrated bath, and its own entropy is counted in the energy. Bringing molecules together costs a gas's entropy here, so a barrier from the separate reactants probably grows too fast with temperature, by roughly 15 kJ/mol in 100 K, and these rates give no reliable activation energy."}, "known_errors": "These calculations missed their check against measurements, in every method. On 31 measured rates of molecules in water, ωB97M-V's barriers are 13 kJ/mol (17%) off on average, which is over a hundredfold in rate. It orders 49 of 53 clearly different pairs of molecules' rates rightly, but its differences are about as far off as the measured ones are large. Against 19 etch rates of Si, Ge and their compounds, each taken as one site's barrier, it's 27 kJ/mol (30%) off, and orders only 16 of 21 clear pairs rightly, so it doesn't predict selectivities. Its 22 activation energies are 30 kJ/mol (51%) too low on average. No molecule tested an oxidation, fluoride's attack on Si, or any bond of Si or Ge but Si–O, and nothing tested HfO₂, ZrO₂, a low-k film or any III–V compound but AlN. For bonds of Ge, ωB97M-V rightly makes SiGe slower than Si in TMAH, but with a barrier 40 kJ/mol (46%) too high. That of Ge in H₂O₂ is 57 (83%) too high, which wrongly makes it slower than Si there, though it really etches far faster. In our own tests, three new searches in place of the one, with an earlier and less thorough way of following them up, moved 102 barriers by 4 kJ/mol (6%) on average, 13 of them by over 10, and by at most 26. Converging and vibrating the structures again in a triple-zeta basis on every atom moved 21 smaller cases' barriers by 1.2 kJ/mol (1.4%) on average, and by at most 4. The forces leave out the grid's response. Adding it, on a finer grid, moved 34 structures' free energies by 0.3 kJ/mol on average (0.4% of a typical barrier), and by at most 3.", "separate_reactants": {"about": "The zero of every level is the cluster alone at 1 mol/L, and the etchant together with its waters at 1 mol/L, each in the continuum. The etchant's waters are arranged as in a further search, for forms with fewer hydrogen bonds, whose softer vibrations lower the free energy. ", "cluster": {"centre": "Si2", "centre's_charge": -0.01, "centre's_neighbours": [{"atoms": "Si2–Ge5", "group": "GeH₃, which leaves", "length_ang": 2.39, "bond_order": 0.99, "charge": 0.26}, {"atoms": "Si2–Ge1", "group": "GeH₃", "length_ang": 2.391, "bond_order": 0.99, "charge": 0.26, "angle_from_the_leaving_atom": 110}, {"atoms": "Si2–Ge3", "group": "GeH₃", "length_ang": 2.39, "bond_order": 0.99, "charge": 0.26, "angle_from_the_leaving_atom": 110}, {"atoms": "Si2–Ge4", "group": "GeH₃", "length_ang": 2.39, "bond_order": 0.99, "charge": 0.26, "angle_from_the_leaving_atom": 109}], "highest_filled_eV": -9.429, "lowest_empty_eV": 1.187}, "etchant_with_its_waters": {"molecules": "H₂NO⁻ + 3 H₂O", "highest_filled_eV": -8.154, "imaginary_modes_counted_as_real_per_cm": ["20i"]}}, "mechanism": "associative: the centre takes a new group, and the bond breaks afterwards", "lowest_path_found": [{"point": "the reactants' complex", "molecules": "Ge₄SiH₁₂ + H₂NO⁻ + 3 H₂O", "free_energy_at_25_C_kJ_per_mol": {"ωB97M-V": 32.0, "PBE0-D3(BJ)": 31.7, "r²SCAN-D4": 31.5, "LC-ωPBE-D3(BJ)": 33.0, "ωB97M-V in C-PCM": 48.8}, "energy_without_thermal_terms_by_ωB97M-V_kJ_per_mol": -33.8, "centre": "Si2", "centre's_charge": -0.02, "centre's_neighbours": [{"atoms": "Si2–Ge5", "group": "GeH₃, which leaves", "length_ang": 2.392, "bond_order": 0.99, "charge": 0.26}, {"atoms": "Si2–Ge1", "group": "GeH₃", "length_ang": 2.394, "bond_order": 0.98, "charge": 0.26, "angle_from_the_leaving_atom": 110}, {"atoms": "Si2–Ge3", "group": "GeH₃", "length_ang": 2.393, "bond_order": 0.98, "charge": 0.25, "angle_from_the_leaving_atom": 108}, {"atoms": "Si2–Ge4", "group": "GeH₃", "length_ang": 2.392, "bond_order": 0.99, "charge": 0.26, "angle_from_the_leaving_atom": 112}], "imaginary_modes_counted_as_real_per_cm": ["33i"]}, {"point": "saddle 1", "what": "Between the two ends of its descents, Si2–O6 forms.", "unstable_mode_per_cm": "76i", "that_mode_mostly_changes": ["Si2–O6"], "free_energy_at_25_C_kJ_per_mol": {"ωB97M-V": 42.6, "PBE0-D3(BJ)": 47.9, "r²SCAN-D4": 43.6, "LC-ωPBE-D3(BJ)": 50.8, "ωB97M-V in C-PCM": 41.1}, "energy_without_thermal_terms_by_ωB97M-V_kJ_per_mol": -27.2, "centre": "Si2", "centre's_charge": 0.13, "centre's_neighbours": [{"atoms": "Si2–Ge5", "group": "GeH₃, which leaves", "length_ang": 2.385, "bond_order": 0.97, "charge": 0.25}, {"atoms": "Si2–Ge1", "group": "GeH₃", "length_ang": 2.388, "bond_order": 0.97, "charge": 0.24, "angle_from_the_leaving_atom": 121}, {"atoms": "Si2–Ge3", "group": "GeH₃", "length_ang": 2.449, "bond_order": 0.88, "charge": 0.12, "angle_from_the_leaving_atom": 99}, {"atoms": "Si2–Ge4", "group": "GeH₃", "length_ang": 2.389, "bond_order": 0.97, "charge": 0.24, "angle_from_the_leaving_atom": 116}, {"atoms": "Si2–O6", "group": "O(N)", "length_ang": 2.459, "bond_order": 0.12, "charge": -0.64, "hydrogen_bonds_accepted": 2, "angle_from_the_leaving_atom": 80}]}, {"point": "intermediate 1", "what": "an adduct", "molecules": "Ge₄SiH₁₄NO⁻ + 3 H₂O", "free_energy_at_25_C_kJ_per_mol": {"ωB97M-V": 13.0, "PBE0-D3(BJ)": 23.6, "r²SCAN-D4": 20.0, "LC-ωPBE-D3(BJ)": 26.6, "ωB97M-V in C-PCM": 11.3}, "energy_without_thermal_terms_by_ωB97M-V_kJ_per_mol": -52.6, "centre": "Si2", "centre's_charge": 0.37, "centre's_neighbours": [{"atoms": "Si2–Ge5", "group": "GeH₃, which leaves", "length_ang": 2.396, "bond_order": 0.94, "charge": 0.19}, {"atoms": "Si2–Ge1", "group": "GeH₃", "length_ang": 2.397, "bond_order": 0.94, "charge": 0.19, "angle_from_the_leaving_atom": 122}, {"atoms": "Si2–Ge3", "group": "GeH₃", "length_ang": 2.634, "bond_order": 0.64, "charge": -0.06, "angle_from_the_leaving_atom": 87}, {"atoms": "Si2–Ge4", "group": "GeH₃", "length_ang": 2.4, "bond_order": 0.94, "charge": 0.19, "angle_from_the_leaving_atom": 119}, {"atoms": "Si2–O6", "group": "O(N)", "length_ang": 1.882, "bond_order": 0.38, "charge": -0.61, "hydrogen_bonds_accepted": 2, "angle_from_the_leaving_atom": 94}]}, {"point": "held point 1", "what": "No lower saddle was found for this part, in which Si2–Ge5 breaks. In its place this is the structure relaxed with Si2–Ge5 held apart, from which DFT falls to the bonded side when it's let go.", "force_left_on_that_bond_eV_per_ang": 0.08, "free_energy_at_25_C_kJ_per_mol": {"ωB97M-V": 39.3, "PBE0-D3(BJ)": 57.9, "r²SCAN-D4": 57.0, "LC-ωPBE-D3(BJ)": 62.2, "ωB97M-V in C-PCM": 44.3}, "energy_without_thermal_terms_by_ωB97M-V_kJ_per_mol": -20.6, "centre": "Si2", "centre's_charge": 0.54, "centre's_neighbours": [{"atoms": "Si2–Ge5", "group": "GeH₃, which leaves", "length_ang": 3.907, "bond_order": 0.05, "charge": -0.41}, {"atoms": "Si2–Ge1", "group": "GeH₃", "length_ang": 2.398, "bond_order": 0.96, "charge": 0.2, "angle_from_the_leaving_atom": 73}, {"atoms": "Si2–Ge3", "group": "GeH₃", "length_ang": 2.397, "bond_order": 0.97, "charge": 0.23, "angle_from_the_leaving_atom": 73}, {"atoms": "Si2–Ge4", "group": "GeH₃", "length_ang": 2.398, "bond_order": 0.96, "charge": 0.22, "angle_from_the_leaving_atom": 82}, {"atoms": "Si2–O6", "group": "O(N)", "length_ang": 1.72, "bond_order": 0.66, "charge": -0.61, "hydrogen_bonds_accepted": 1, "angle_from_the_leaving_atom": 171}]}, {"point": "intermediate 2", "what": "an intermediate with the bond broken and a new group on the centre", "molecules": "Ge₃SiH₁₁NO + GeH₃⁻ + 3 H₂O", "free_energy_at_25_C_kJ_per_mol": {"ωB97M-V": 38.7, "PBE0-D3(BJ)": 51.7, "r²SCAN-D4": 49.7, "LC-ωPBE-D3(BJ)": 64.5, "ωB97M-V in C-PCM": 41.7}, "energy_without_thermal_terms_by_ωB97M-V_kJ_per_mol": -25.5, "centre": "Si2", "centre's_charge": 0.57, "centre's_neighbours": [{"atoms": "Si2–Ge5", "group": "GeH₃, which leaves", "length_ang": 4.874, "bond_order": 0, "charge": -0.41}, {"atoms": "Si2–Ge1", "group": "GeH₃", "length_ang": 2.39, "bond_order": 0.97, "charge": 0.24, "angle_from_the_leaving_atom": 113}, {"atoms": "Si2–Ge3", "group": "GeH₃", "length_ang": 2.396, "bond_order": 0.95, "charge": 0.2, "angle_from_the_leaving_atom": 59}, {"atoms": "Si2–Ge4", "group": "GeH₃", "length_ang": 2.402, "bond_order": 0.95, "charge": 0.21, "angle_from_the_leaving_atom": 136}, {"atoms": "Si2–O6", "group": "O(N)", "length_ang": 1.7, "bond_order": 0.69, "charge": -0.61, "hydrogen_bonds_accepted": 1, "angle_from_the_leaving_atom": 53}], "imaginary_modes_counted_as_real_per_cm": ["15i"]}, {"point": "saddle 2", "what": "Between the two ends of its descents, H26 moves from O8 to Ge5.", "unstable_mode_per_cm": "1291i", "that_mode_mostly_changes": ["O8–H26", "Ge5–H26"], "free_energy_at_25_C_kJ_per_mol": {"ωB97M-V": 78.8, "PBE0-D3(BJ)": 88.7, "r²SCAN-D4": 76.7, "LC-ωPBE-D3(BJ)": 96.4, "ωB97M-V in C-PCM": 71.1}, "energy_without_thermal_terms_by_ωB97M-V_kJ_per_mol": 25.8, "centre": "Si2", "centre's_charge": 0.59, "centre's_neighbours": [{"atoms": "Si2–Ge5", "group": "GeH₄, which leaves", "length_ang": 4.736, "bond_order": 0, "charge": -0.03}, {"atoms": "Si2–Ge1", "group": "GeH₃", "length_ang": 2.398, "bond_order": 0.95, "charge": 0.2, "angle_from_the_leaving_atom": 157}, {"atoms": "Si2–Ge3", "group": "GeH₃", "length_ang": 2.399, "bond_order": 0.95, "charge": 0.2, "angle_from_the_leaving_atom": 62}, {"atoms": "Si2–Ge4", "group": "GeH₃", "length_ang": 2.393, "bond_order": 0.96, "charge": 0.22, "angle_from_the_leaving_atom": 62}, {"atoms": "Si2–O6", "group": "O(N)", "length_ang": 1.693, "bond_order": 0.7, "charge": -0.62, "hydrogen_bonds_accepted": 1, "angle_from_the_leaving_atom": 93}], "other_changing_bonds": [{"atoms": "Ge5–H26", "length_ang": 1.755, "bond_order": 0.67}, {"atoms": "O8–H26", "length_ang": 1.369, "bond_order": 0.3}]}, {"point": "the products' complex", "molecules": "Ge₃SiH₁₂NO₂⁻ + GeH₄ + 2 H₂O", "free_energy_at_25_C_kJ_per_mol": {"ωB97M-V": -32.2, "PBE0-D3(BJ)": -2.0, "r²SCAN-D4": -18.6, "LC-ωPBE-D3(BJ)": -6.5, "ωB97M-V in C-PCM": -42.4}, "energy_without_thermal_terms_by_ωB97M-V_kJ_per_mol": -95.9, "centre": "Si2", "centre's_charge": 0.93, "centre's_neighbours": [{"atoms": "Si2–Ge5", "group": "GeH₄, which leaves", "length_ang": 4.405, "bond_order": 0, "charge": 0.39}, {"atoms": "Si2–Ge1", "group": "GeH₃", "length_ang": 2.401, "bond_order": 0.9, "charge": 0.14}, {"atoms": "Si2–Ge3", "group": "GeH₃", "length_ang": 2.696, "bond_order": 0.58, "charge": -0.12}, {"atoms": "Si2–Ge4", "group": "GeH₃", "length_ang": 2.405, "bond_order": 0.89, "charge": 0.14}, {"atoms": "Si2–O6", "group": "O(N)", "length_ang": 1.775, "bond_order": 0.51, "charge": -0.63, "hydrogen_bonds_accepted": 1}, {"atoms": "Si2–O9", "group": "OH", "length_ang": 1.709, "bond_order": 0.67, "charge": -0.86, "hydrogen_bonds_accepted": 1}]}], "barrier": {"at_25_C_kJ_per_mol": {"ωB97M-V": 78.8, "PBE0-D3(BJ)": 88.7, "r²SCAN-D4": 76.7, "LC-ωPBE-D3(BJ)": 96.4, "ωB97M-V in C-PCM": 71.1}, "range_over_the_methods_kJ_per_mol": 25.3, "that_range_as_percent_of_ωB97M-V's_barrier": 32, "by_ωB97M-V_it_runs": "from the separate reactants to saddle 2", "its_parts_by_ωB97M-V_kJ_per_mol": {"energy_in_a_vacuum": -47.2, "the_continuum": 73.0, "zero_point_energy": -5.7, "thermal_enthalpy": -1.6, "minus_T_times_entropy": 60.2}, "the_same_rise_by_the_structures'_B3LYP-D4_kJ_per_mol": 86.6}, "rates": [{"celsius": 25, "barrier_by_ωB97M-V_kJ_per_mol": 78.8, "log10_of_the_rate_per_second_with_1_mol_per_L_of_etchant": {"ωB97M-V": -1.0, "PBE0-D3(BJ)": -2.8, "r²SCAN-D4": -0.6, "LC-ωPBE-D3(BJ)": -4.1, "ωB97M-V in C-PCM": 0.3}, "log10_of_the_dilute_rate_constant_from_the_separate_reactants_by_ωB97M-V_L_per_mol_s": -1.0}, {"celsius": 80, "barrier_by_ωB97M-V_kJ_per_mol": 89.4, "log10_of_the_rate_per_second_with_1_mol_per_L_of_etchant": {"ωB97M-V": -0.4, "PBE0-D3(BJ)": -1.8, "r²SCAN-D4": -0.1, "LC-ωPBE-D3(BJ)": -3.0, "ωB97M-V in C-PCM": 0.8}}], "net_reaction": {"about": "That bond's reaction with the neutral reagent, between separate molecules in the continuum with no explicit water, each at 1 mol/L but for water, which is pure. Against eight measured equilibria, ωB97M-V's net reactions are 28 kJ/mol (109%) too favourable for the four in which HF replaces a borate's OH, and 6 (47%) off on average for the rest.", "smiles": "NO + [GeH3][Si]([GeH3])([GeH3])[GeH3] >> NO[Si]([GeH3])([GeH3])[GeH3] + [GeH4]", "free_energy_at_25_C_kJ_per_mol": {"ωB97M-V": -33.6, "PBE0-D3(BJ)": -14.3, "r²SCAN-D4": -29.5, "LC-ωPBE-D3(BJ)": -21.5, "CCSD(T)": -28.7, "ωB97M-V in C-PCM": -35.0}, "energy_without_thermal_terms_by_ωB97M-V_kJ_per_mol": -24.6}, "other_saddles_or_held_points": {"about": "These are the structures' own B3LYP-D4 energies, with no thermal terms, above the reactants' complex. None is on the paths above.", "list": [{"between": ["the reactants' complex", "an adduct"], "is_a_saddle": true, "energy_kJ_per_mol": 24.6, "changing_bonds_ang": ["Si–O 2.33"]}, {"between": ["an adduct", "a side reaction's product"], "is_a_saddle": true, "energy_kJ_per_mol": 29.7, "changing_bonds_ang": ["Si–Ge 2.73"]}, {"between": ["an adduct", "a side reaction's product"], "is_a_saddle": true, "energy_kJ_per_mol": 53.1, "changing_bonds_ang": ["Si–Ge 2.52", "Si–O 2.54"]}, {"between": ["the products' complex", "an intermediate with the bond broken and a new group on the centre"], "is_a_saddle": true, "energy_kJ_per_mol": 55.6, "changing_bonds_ang": ["Ge–H 1.84", "N–H 1.36"]}, {"between": ["an intermediate with the bond broken and a new group on the centre", "an adduct"], "is_a_saddle": true, "energy_kJ_per_mol": 62.4, "changing_bonds_ang": ["Si–Ge 3.14"]}]}, "starts_in_the_search": 9147, "series": ["Si–GeH₃, with H or GeH₃ on the centre, in which what changes is the number of GeH₃ groups on the centre", "Si–GeH₃, with OH or GeH₃ on the centre, in which what changes is the number of GeH₃ groups on the centre", "Si–GeH₃, with F or GeH₃ on the centre, in which what changes is the number of GeH₃ groups on the centre", "Si–GeH₃, with GeH₃ or OSiH₃ on the centre, in which what changes is the number of OSiH₃ groups on the centre", "Si(GeH₃)₃–GeH₃ with each etchant"], "structures_ang": {"the separate cluster": ["Ge 1.841 -1.456 0.457", "Si -0.002 -0.003 0.002", "Ge -2.052 -1.191 0.312", "Ge 0.139 0.776 -2.253", "Ge 0.071 1.870 1.486", "H 1.792 -1.970 1.913", "H 1.818 -2.680 -0.484", "H 3.182 -0.719 0.255", "H -2.167 -1.719 1.758", "H -2.137 -2.396 -0.649", "H -3.263 -0.273 0.038", "H 0.094 -0.407 -3.244", "H -1.035 1.722 -2.582", "H 1.457 1.546 -2.484", "H 1.375 2.672 1.290", "H -1.120 2.818 1.228", "H 0.008 1.409 2.958"], "the reactants' complex": ["Ge 1.933 0.714 -1.030", "Si -0.337 0.336 -1.691", "Ge -0.525 0.814 -4.028", "Ge -0.989 -1.946 -1.393", "Ge -1.791 1.838 -0.528", "O -0.078 -0.613 2.118", "N 0.276 0.535 2.890", "O 1.979 -2.075 1.652", "O 2.929 0.061 3.335", "O -2.625 -0.938 2.015", "H 2.755 -0.592 -1.106", "H 2.598 1.743 -1.972", "H 2.023 1.259 0.408", "H -1.967 0.585 -4.531", "H 0.414 -0.090 -4.857", "H -0.149 2.284 -4.317", "H -0.343 -2.805 -2.503", "H -0.570 -2.534 -0.035", "H -2.522 -2.076 -1.530", "H -1.298 2.137 0.901", "H -3.217 1.250 -0.430", "H -1.887 3.183 -1.283", "H 0.020 1.365 2.342", "H -0.341 0.561 3.710", "H 1.152 -1.480 1.814", "H 2.225 -1.922 0.729", "H 1.967 0.352 3.243", "H 2.931 -0.744 2.782", "H -1.610 -0.785 2.026", "H -2.953 -0.418 1.268"], "saddle 1": ["Ge -1.988 1.574 -1.044", "Si 0.321 0.986 -0.891", "Ge 1.188 2.587 -2.530", "Ge 1.003 -1.021 -1.995", "Ge 1.620 1.655 0.994", "O -0.472 -0.645 0.771", "N -1.336 -0.223 1.826", "O -0.965 -2.300 3.578", "O -1.829 -2.632 -0.272", "O 1.352 -2.149 1.879", "H -2.302 2.064 -2.478", "H -2.954 0.408 -0.736", "H -2.346 2.736 -0.089", "H 0.731 2.312 -3.992", "H 2.742 2.628 -2.597", "H 0.762 4.057 -2.248", "H -0.069 -1.463 -3.018", "H 1.286 -2.218 -1.066", "H 2.299 -0.752 -2.800", "H 2.177 3.090 0.817", "H 2.838 0.718 1.150", "H 0.849 1.641 2.333", "H -2.261 -0.048 1.417", "H -1.005 0.693 2.150", "H -1.217 -1.505 3.015", "H -0.109 -2.548 3.178", "H -1.314 -3.430 -0.085", "H -1.278 -1.877 0.114", "H 0.668 -1.551 1.420", "H 1.610 -2.787 1.199"], "intermediate 1": ["Ge 1.561 1.062 1.407", "Si -0.102 0.498 -0.225", "Ge -0.544 3.081 -0.482", "Ge 0.529 0.481 -2.541", "Ge -2.422 0.271 0.331", "O 0.243 -1.351 -0.139", "N 0.021 -1.948 1.145", "O -0.865 -0.744 3.535", "O 2.865 -1.889 -0.701", "O -1.136 -2.834 -1.969", "H 0.945 1.770 2.639", "H 2.578 2.062 0.802", "H 2.389 -0.134 1.949", "H -0.876 3.863 0.840", "H 0.624 3.958 -1.065", "H -1.740 3.521 -1.403", "H 1.749 1.408 -2.768", "H 0.895 -0.891 -3.161", "H -0.619 1.063 -3.403", "H -2.889 -1.165 0.682", "H -3.285 0.729 -0.872", "H -2.830 1.180 1.516", "H -0.655 -2.702 0.989", "H 0.902 -2.411 1.392", "H -0.549 -1.081 2.653", "H -0.615 0.192 3.539", "H 1.907 -1.691 -0.554", "H 3.311 -1.427 0.024", "H -0.770 -2.589 -2.831", "H -0.622 -2.283 -1.328"], "held point 1": ["Ge 1.002 -1.356 -0.923", "Si -0.335 -0.119 0.637", "Ge 0.790 0.350 2.701", "Ge -1.507 1.788 -0.224", "Ge 2.757 2.118 -0.204", "O -1.533 -1.214 1.206", "N -2.452 -1.663 0.191", "O -0.283 -3.424 2.398", "O -2.342 -1.105 -2.604", "O 1.020 2.189 -3.168", "H 2.464 -1.462 -0.444", "H 0.435 -2.797 -0.993", "H 0.991 -0.777 -2.348", "H 2.048 -0.524 2.868", "H -0.169 0.041 3.873", "H 1.203 1.830 2.798", "H -2.966 1.731 0.288", "H -0.884 3.112 0.257", "H -1.564 1.814 -1.766", "H 2.725 3.418 0.729", "H 4.075 2.558 -1.006", "H 3.548 1.213 0.848", "H -2.415 -2.686 0.240", "H -3.377 -1.398 0.545", "H -0.760 -2.654 2.022", "H 0.374 -3.646 1.721", "H -2.334 -1.242 -1.623", "H -1.989 -0.211 -2.722", "H 0.070 2.054 -3.025", "H 1.408 2.063 -2.269"], "intermediate 2": ["Ge 2.321 -1.789 2.091", "Si 1.001 -1.173 0.195", "Ge -1.320 -1.607 0.598", "Ge 1.741 -2.311 -1.787", "Ge -2.106 2.451 1.181", "O 1.308 0.494 0.056", "N 0.596 1.172 -0.996", "O 1.568 2.180 2.262", "O -0.753 0.086 -3.191", "O -2.915 1.556 -2.126", "H 2.226 -3.315 2.285", "H 1.816 -1.097 3.372", "H 3.801 -1.413 1.876", "H -1.817 -0.905 1.877", "H -1.482 -3.132 0.791", "H -2.208 -1.179 -0.584", "H 2.723 -1.421 -2.577", "H 2.471 -3.616 -1.401", "H 0.566 -2.684 -2.714", "H -3.418 1.872 1.896", "H -2.397 3.970 1.608", "H -1.171 2.161 2.457", "H 1.251 1.892 -1.316", "H -0.178 1.669 -0.519", "H 0.617 2.294 2.445", "H 1.567 1.572 1.492", "H -0.186 0.364 -2.422", "H -0.842 -0.874 -3.095", "H -2.575 1.784 -1.232", "H -2.205 1.002 -2.521"], "saddle 2": ["Ge -0.363 -3.324 -2.168", "Si -0.160 -1.234 -1.011", "Ge 2.044 -1.088 -0.077", "Ge -0.739 0.559 -2.487", "Ge 1.581 3.064 -0.046", "O -1.340 -1.130 0.199", "N -1.136 -2.102 1.255", "O -0.545 2.194 2.071", "O 0.069 -0.111 3.231", "O -2.764 1.161 0.967", "H 0.099 -4.519 -1.308", "H -1.827 -3.576 -2.593", "H 0.506 -3.299 -3.445", "H 2.439 -2.432 0.575", "H 3.059 -0.800 -1.203", "H 2.171 0.017 0.989", "H 0.378 0.747 -3.532", "H -2.043 0.211 -3.239", "H -0.951 1.887 -1.739", "H 1.938 2.046 -1.182", "H 1.260 4.355 -0.884", "H 3.010 3.414 0.506", "H -0.145 0.779 2.812", "H -0.869 -1.527 2.068", "H -0.597 2.949 2.677", "H 0.385 2.580 1.143", "H -2.075 -2.462 1.443", "H 0.971 -0.304 2.937", "H -2.365 0.328 0.645", "H -1.990 1.619 1.399"], "the products' complex": ["Ge -0.451 1.539 2.164", "Si -0.732 -0.214 0.548", "Ge -1.651 -1.737 2.575", "Ge 0.990 -1.871 0.279", "Ge 3.101 1.752 -0.368", "O -0.103 0.701 -0.837", "N -0.788 1.940 -1.084", "O 0.530 -0.373 -3.202", "O -2.245 -0.405 -0.225", "O -2.155 -1.237 -2.900", "H 0.239 0.969 3.433", "H 0.380 2.780 1.745", "H -1.818 2.083 2.660", "H -2.650 -1.077 3.601", "H -2.452 -3.044 2.204", "H -0.578 -2.325 3.562", "H 1.991 -1.691 -0.893", "H 0.363 -3.279 0.097", "H 1.843 -1.958 1.569", "H 2.677 0.932 0.860", "H 2.120 2.913 -0.594", "H 4.511 2.331 -0.127", "H 0.375 0.014 -2.297", "H -1.381 1.772 -1.903", "H 3.138 0.852 -1.613", "H 1.165 -1.088 -3.049", "H -0.052 2.581 -1.395", "H -2.907 -0.896 0.281", "H -2.232 -0.952 -1.963", "H -1.227 -1.013 -3.128"]}, "run_times": ["search by a learned potential (OrbMol-v2) plus a model of solvation (30 atoms): 891 s on 32 vCPUs (AMD EPYC).", "convergence of saddles, with the descents to their ends, by B3LYP-D4 in C-PCM water, in PySCF, 8 runs (30 atoms): 951 to 2,520 s each on 16 vCPUs (AMD EPYC, Intel Xeon).", "relaxation of the lowest candidates by B3LYP-D4 in C-PCM water, in PySCF, 4 runs (30 atoms): 672 to 984 s each on 16 vCPUs (AMD EPYC, Intel Xeon).", "vibrations by B3LYP-D4 in C-PCM water, in PySCF, 7 runs (30 atoms): 1,069 to 1,315 s each on 32 vCPUs (AMD EPYC, Intel Xeon).", "search by a learned potential (OrbMol-v2) plus a model of solvation, 3 runs (13 to 17 atoms): 27 to 217 s each on 16 vCPUs (AMD EPYC).", "relaxation of the lowest candidates by B3LYP-D4 in C-PCM water, in PySCF, 2 runs (17 atoms): 55 to 217 s each on 8 vCPUs (AMD EPYC, Intel Xeon).", "vibrations by B3LYP-D4 in C-PCM water, in PySCF, 2 runs (17 atoms): 293 to 313 s each on 16 vCPUs (AMD EPYC, Intel Xeon).", "relaxation of the lowest candidates by B3LYP-D4 in C-PCM water, in PySCF, 3 runs (5 to 13 atoms): 22 to 147 s each on 4 vCPUs (AMD EPYC).", "vibrations by B3LYP-D4 in C-PCM water, in PySCF, 3 runs (5 to 13 atoms): 15 to 181 s each on 4 vCPUs (AMD EPYC).", "search by a learned potential (OrbMol-v2) plus a model of solvation, 2 runs (5 atoms): 15 to 72 s each on 4 vCPUs (AMD EPYC).", "def2-TZVPD single points in PySCF, in four functionals in SMD water, and in ωB97M-V also in C-PCM and a vacuum, 7 runs (30 atoms): 633 to 1,112 s each on 8 vCPUs (AMD EPYC, Intel Xeon).", "def2-TZVPD single points in PySCF, in four functionals in SMD water, and in ωB97M-V also in C-PCM and a vacuum, 5 runs (5 to 17 atoms): 25 to 274 s each on 4 vCPUs (AMD EPYC)."]}